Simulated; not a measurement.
{"formula": "BaMoO4", "space_group": "I4_1/a", "property": "a first look at the phonon spectrum and its stability", "method": {"name": "harmonic phonons in a learned potential, starting from the crystal as relaxed in r²SCAN", "program": "the learned potential PET-OMAD", "settings": {"potential": "PET-OMAD"}, "run_in": "PET-OMAD", "by_quantity": ["standard entropy: PET-OMAD, harmonic, on a structure that the potential relaxed and DFT didn't, at 298 K", "heat capacity: PET-OMAD, harmonic, at constant volume, on a structure that the potential relaxed and DFT didn't, at 298 K", "highest phonon at Γ without LO–TO splitting: PET-OMAD, harmonic, on a structure that the potential relaxed and DFT didn't"], "in_general": "The potential, and not DFT, relaxes the crystal. Force constants come from moving each atom in a supercell. A potential has no electric fields or spins, so the LO–TO splitting is missing. In PET-MAD, 14 of 217 non-magnetic crystals known at room temperature have imaginary modes, and nine in ten of the stable ones' entropies lie within 8% of measured ones (CRC Handbook; Robie and Hemingway, 1995). The potential gives the forces, and no DFT is run. Our own scripts relax the crystal, and find the force constants and frequencies at the calculated wavevectors. phonopy interpolates, and the scripts sum over its modes."}, "notes": ["Dispersion: every mode's frequency in cm⁻¹ along three lines from Γ, in the reciprocal axes of the conventional cell, up to the wave that doubles the primitive cell. A point with * is interpolated."], "structure": {"origin_choice": 2, "cell": {"a": 5.615, "c": 12.761}, "sites": [["Ba", "4a", 0, 0.25, 0.125], ["Mo", "4b", 0, 0.25, 0.625], ["O", "16f", 0.1209, 0.0177, 0.7025]], "relaxed_in": "r²SCAN", "starting_structure": "a measured one from the Crystallography Open Database"}, "values": {"has_no_imaginary_phonon_by_a_learned_potential": true, "lowest_optical_phonon_at_Γ_(negative_if_imaginary)_by_a_learned_potential_in_cm⁻¹": 74, "highest_phonon_at_Γ_without_the_LO_shift_by_a_learned_potential_in_cm⁻¹": 877, "lowest_phonon_among_the_waves_that_double_the_cell_(negative_if_imaginary)_by_a_learned_potential_in_cm⁻¹": 47, "most_imaginary_phonon_(negative_or_0_if_there_is_none)_by_a_learned_potential_in_cm⁻¹": 0, "top_of_the_phonon_spectrum_by_a_learned_potential_in_cm⁻¹": 885, "mean_phonon_frequency_by_a_learned_potential_in_cm⁻¹": 330, "ratio_of_the_lowest_phonon_gap's_upper_edge_to_its_lower_(1_if_there_is_no_gap)_by_a_learned_potential": 1.34, "zero-point_energy_by_a_learned_potential_in_meV_per_atom": 61.3, "vibrational_entropy_at_298_K_by_a_learned_potential_in_J/(K·mol_of_atoms)": 26.0, "harmonic_heat_capacity_at_298_K_by_a_learned_potential_in_J/(K·mol_of_atoms)": 19.5}, "notes_on_the_results": {"notes": ["Harmonic phonons in the learned potential PET-OMAD, which learned PBEsol, from moving each atom in a supercell at least 11 Å across. The potential itself relaxed the crystal, to 16.45 Å³ per atom, and every value here is for that structure, which DFT didn't relax. The potential has no electric fields, so a polar insulator's LO–TO splitting is missing, and the top of its spectrum may be too low.", "Stability: no mode is imaginary at the wavevectors that were calculated, and the interpolation finds none between them, though it can miss a weak instability to a uniform strain.", "At Γ the optical modes are at 74, 78 (×2), 100 (×2), 107 (×2), 125, 131, 138 (×2), 144, 189 (×2), 190, 264, 302 (×2), 306, 309, 329, 341 (×2), 355, 356, 781 (×2), 782, 793 (×2), 819, 873 and 877 cm⁻¹. The whole spectrum's top is 885 cm⁻¹.", "On the zone's boundary, where a wave doubles the cell, the lowest mode at each point is 47 cm⁻¹ at q = (0, 0, 1), 53 cm⁻¹ at q = (1/2, 0, 1/2) and 55 cm⁻¹ at q = (1/2, 1/2, 0). The softest has 42% of its kinetic energy on Ba, 30% on Mo and 27% on O, and moves the atoms mostly perpendicular to c. O moves furthest. Here q is in the reciprocal axes of the conventional cell.", "Branches, with each element's share of their kinetic energy: 18 from 0 to 197 cm⁻¹ (45% O, 33% Ba, 22% Mo); 10 from 264 to 368 cm⁻¹ (92% O); 8 from 772 to 885 cm⁻¹ (84% O, 16% Mo). The widest gap between them spans 404 cm⁻¹. The lowest gap runs from 197 to 264 cm⁻¹, and the frequency of its upper edge is 1.34 times that of its lower edge.", "The mean frequency is 330 cm⁻¹. By element it is 97 for Ba, 276 for Mo and 401 for O. At 298 K the root-mean-square displacement along one axis, averaged over all directions, is 0.098 Å for Ba, 0.096 Å for Mo and 0.127 Å for O.", "The zero-point energy is 61.3 meV per atom, and the vibrational free energy, with it, is 20 meV per atom at 298 K, −87 at 600 K and −284 at 1000 K. At 298 K the entropy is 26.0 and the heat capacity at constant volume 19.5 J/(K·mol of atoms), which is 78% of 3R. These leave out anharmonicity, thermal expansion and any part of the electrons or spins.", "Along (ζ, 0, 0), ζ = 0: 0 (×3), 74, 78 (×2), 100 (×2), 107 (×2), 125, 131, 138 (×2), 144, 189 (×2), 190, 264, 302 (×2), 306, 309, 329, 341 (×2), 355, 356, 781 (×2), 782, 793 (×2), 819, 873, 877; ζ = 1/2*: 59, 65, 66, 70, 84, 90, 104, 106, 110, 114, 121, 131, 144, 155, 162, 167, 177, 191, 276, 294, 304, 311, 317, 322, 340, 342, 348, 355, 778, 784, 792, 800, 811, 871, 873, 882; ζ = 1: 47 (×2), 64 (×2), 91 (×2), 92 (×2), 113 (×2), 124 (×2), 149 (×2), 157 (×2), 172 (×2), 300 (×2), 304 (×2), 324 (×2), 347 (×2), 351 (×2), 776 (×2), 799 (×2), 850 (×2), 878 (×2).", "Along (ζ, ζ, 0), ζ = 0: as above; ζ = 1/4*: 39, 44, 68, 72, 80, 81, 98, 101, 108, 110, 127, 129, 143, 153, 161, 170, 181, 197, 265, 293, 299, 314, 318, 327, 330, 342, 346, 367, 780, 787, 797, 801, 806, 828, 873, 883; ζ = 1/2: 55 (×2), 69 (×2), 87 (×2), 96 (×2), 116 (×2), 126 (×2), 141 (×2), 168 (×2), 181 (×2), 279 (×2), 304 (×2), 334 (×2), 335 (×2), 357 (×2), 788 (×2), 802 (×2), 830 (×2), 875 (×2).", "Along (0, 0, ζ), ζ = 0: as above; ζ = 1/2*: 30 (×2), 59, 70 (×2), 86, 99 (×2), 106 (×2), 122, 131, 143 (×2), 146, 178, 183 (×2), 279, 299 (×2), 313, 314, 325, 345 (×2), 353, 356, 778 (×2), 796 (×2), 814, 831, 875, 883; ζ = 1: 47 (×2), 64 (×2), 91 (×2), 92 (×2), 113 (×2), 124 (×2), 149 (×2), 157 (×2), 172 (×2), 300 (×2), 304 (×2), 324 (×2), 347 (×2), 351 (×2), 776 (×2), 799 (×2), 850 (×2), 878 (×2)."]}, "run_times": {"this_calculation": ["The learned potential PET-OMAD, relaxation, and finite-displacement phonons in a supercell (96 atoms, 72 displacements): 29 s on 4 vCPUs (AMD EPYC).", "phonopy, phonon spectrum and thermal properties from given force constants (12 atoms): 2 s on 4 vCPUs (Intel Xeon).", "phonopy, phonon dispersion from given force constants (12 atoms): 2 s on 4 vCPUs (Intel Xeon).", "Together these used 2.2 vCPU-minutes."]}}